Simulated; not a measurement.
{"formula": "PdSi4P4", "space_group": "P1", "property": "optical response and colour of a metal", "method": {"name": "r²SCAN", "program": "dft", "known_error": "In our tests on 21 metals, its reflectance near 633 nm missed the measured one by 4 percentage points in the median, but by 19 to 28 in copper, TiN and AuAl₂, and in an earlier test by 38 in VN."}, "notes": ["The spectrum is that of independent particles, without local fields or spin–orbit coupling. The free electrons' damping isn't calculated, but taken as 0.1 eV. The transitions between bands are smeared by 0.1 eV, and their lifetimes, which would smooth peaks and dips, are left out.", "A reflectance is a flat surface's at normal incidence, and the colour is that of its mirror reflection in daylight. They and ε are means over polarisations. The film is free-standing and has that mean ε, and the sunlight is AM1.5G. The sphere is far smaller than the wavelength, and a value for a range is a mean over photon energy."], "caution": "The crystal's structure or ground state is in some doubt; see the notes after the results.", "structure": {"cell": {"a": 5.108, "b": 5.97, "c": 6.155, "alpha": 88.27, "beta": 71.89, "gamma": 65.99}, "sites": [["Pd", "1a", 0, 0, 0], ["Si", "1a", 0.2781, 0.3645, 0.3948], ["Si", "1a", 0.4258, 0.6277, 0.8343], ["Si", "1a", 0.7023, 0.7688, 0.2094], ["Si", "1a", 0.8935, 0.0024, 0.6531], ["P", "1a", 0.2005, 0.036, 0.3043], ["P", "1a", 0.4102, 0.2887, 0.7112], ["P", "1a", 0.6371, 0.4297, 0.1046], ["P", "1a", 0.8118, 0.6793, 0.5453]], "relaxed_in": "r²SCAN", "starting_structure": "a calculated one from the Alexandria database"}, "values": {"unscreened_plasma_energy_of_free_electrons_eV": null, "polarisation_of_plasmon_and_onset": "none, as they are those of the mean ε", "lowest_plasmon_eV": null, "interband_onset_eV": 0.37, "reflectance_percent": {"450 nm": 46, "550 nm": 44, "633 nm": 42, "650 nm": 42}, "permittivity_at_633_nm": {"ε1": 16, "ε2": 10}, "interband_ε2": {"0.5 eV": 5.7, "0.75 eV": 11, "1 eV": 10, "1.25 eV": 8.3, "1.5 eV": 10, "2 eV": 10, "3 eV": 15, "5 eV": 14}, "colour_CIELAB": {"L*": 72, "a*": -2, "b*": -1, "C*": 2}, "sunlight_absorbed_by_an_opaque_piece_percent": 57, "daylight_through_a_10_nm_film_percent": 29, "width_of_hyperbolic_range_eV": 0.0, "absorption_of_a_small_sphere_in_water_um2_per_um3": {"400 to 700 nm": 7.9, "700 to 1350 nm": 2.6}, "mean_interband_ε2_from_800_to_2500_nm": 9.7}, "ground_state": {"method": "r²SCAN", "program": "dft", "energy_above_hull_meV_per_atom": 47, "magnetic_order": "none"}, "notes_on_the_results": {"notes": ["In this method it is a semimetal, whose few free carriers depend on how the Fermi level is smeared. Their plasma energy comes out about 0.6 eV (0.7 at 13° from a, 0.6 at 43° from c and 0.5 at 38° from b), which is too rough to count as a value, and the plasmon gets none either.", "Up to 8 eV, the mean ε₂ of the transitions between bands has local peaks of 11 at 0.8 eV, 16 at 2.7 eV and 16 at 4.4 eV. It first reaches 1 at 0.37 eV.", "At 633 nm, depending on the polarisation, the reflectance runs from 38 to 47%, a contrast of 9 points.", "The absorption of a small sphere of it in water has no strong, clear peak between 0.5 and 5 eV, but rises to 34 μm² per μm³ by 5 eV. The sphere's plasmon needs ε₁ near −3.5 and a small ε₂.", "From 4.97 eV to 5.51 eV, ε₁ is negative for one polarisation and positive for another, and that is the widest of several such stretches. But to count as hyperbolic it has to be larger in size than ε₂ in both, and no such range is 0.05 eV wide. Within that stretch it comes nearest at 5.30 eV, where ε is −1.7 + 15i at 53° from b and 1.6 + 14i at 43° from b.", "The remaining notes are on the crystal's structure and ground state.", "The ground state's bands, in r²SCAN, touch or overlap only slightly, and that functional can close a real gap."]}, "run_times": {"this_property": ["r²SCAN single point with independent-particle optics (9 atoms, 432 k-points, 53 empty bands): 6.7 min on 16 vCPUs (AMD EPYC)."]}}